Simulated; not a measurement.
{"series": "C on Bi's site in different crystals", "what_changes": "the host, in order of its band gap", "about": "These values are gathered from the members' own records, and the series may have further members that aren't given here. A pair of members is compared in the methods that have both. The methods disagree on it if two put it in opposite orders, each by more than any stated margin, and it's otherwise too close to tell if one is within that margin. Signs are counted likewise. A percentage is null where the mean size is within the margin. Agreement between methods doesn't show that they're right.", "quantities": [{"quantity": "the donor level, at which it stops being positive, in eV below the conduction-band bottom", "methods_and_checks": ["Each member is one guest atom in a supercell at one k-point, corrected for the cell's size, and usually by a larger cell in r²SCAN, which in narrow gaps has four. With VASP its structures were searched for in PBEsol and relaxed in r²SCAN, with rVV10 where that is named. The hybrids HSE06 and DD-RSH-CAM, in our DFT code, start mainly from those and from each other's, and r²SCAN's levels are set against HSE06's band edges, so the three aren't independent. Spin–orbit coupling is left out. Where an element has several sites, members may be on different ones. A value that isn't settled is left out, and the members' own records have further doubts. On 104 measured levels r²SCAN was 14% of the gap off on average, which passed our mark. It missed on 3d metals on a site and in Ge. On 105 measured levels HSE06 was 13% of the gap off on average, which passed our mark. It missed on 3d metals on a site, on interstitials and in Ge. On 98 measured levels DD-RSH-CAM was 16% of the gap off on average, which passed our mark. It missed on 3d metals on a site, on interstitials, in Ge, on single acceptors, on interstitial hydrogen and on 3d metals. The tests of the method as it's run here weren't blind: the calculation, and our rules for which values count, were refined after results on those cases had been seen, though nothing was fitted to them. In earlier blind tests against measurement, all three passed our mark on hydrogen and missed it on single donors, and r²SCAN passed it on 3d metals and missed it on single acceptors. A level in the gap is never negative, so the tally of signs says nothing here."], "members": [{"member": "BiSbTe3 (P2/m)", "r²SCAN+rVV10": 0.35, "HSE06": 0.33, "DD-RSH-CAM": 0.3}, {"member": "Bi2Se3 (R-3m)", "note": "A hydrogen-like model gives it in each method.", "r²SCAN+rVV10": 0.0, "HSE06": 0.0, "DD-RSH-CAM": 0.0}, {"member": "Bi2Te3 (R-3m)", "note": "None was found in r²SCAN+rVV10 and DD-RSH-CAM.", "HSE06": 0.8}, {"member": "SrBi2Ta2O9 (Cmc2_1)", "note": "It is (+1/−1) in r²SCAN and DD-RSH-CAM. A hydrogen-like model gives it in HSE06.", "r²SCAN": 0.01, "HSE06": 0.0, "DD-RSH-CAM": 0.04}], "agreement": {"margin": 0.05, "all methods": {"on_each_member's_sign": {"agree": 1, "disagree": 0, "too_close_to_tell": 2}, "on_each_pair's_order": {"agree": 2, "disagree": 0, "too_close_to_tell": 1}}, "DD-RSH-CAM against HSE06": {"on_each_member's_sign": {"agree": 1, "disagree": 0, "too_close_to_tell": 2}, "on_each_pair's_order": {"agree": 2, "disagree": 0, "too_close_to_tell": 1}, "mean_difference": 0.00333, "mean_absolute_difference_as_percent_of_the_mean_size": 21.2, "mean_absolute_difference_in_changes_between_members_as_percent_of_their_mean_size": 21.2}, "r²SCAN+rVV10 against HSE06": {"on_each_member's_sign": {"agree": 1, "disagree": 0, "too_close_to_tell": 1}, "on_each_pair's_order": {"agree": 1, "disagree": 0}, "mean_difference": 0.01, "mean_absolute_difference_as_percent_of_the_mean_size": 6.1, "mean_absolute_difference_in_changes_between_members_as_percent_of_their_mean_size": 6.1}}}, {"quantity": "the acceptor level, at which it turns negative, in eV above the valence-band top", "methods_and_checks": ["Each member is one guest atom in a supercell at one k-point, corrected for the cell's size, and usually by a larger cell in r²SCAN, which in narrow gaps has four. With VASP its structures were searched for in PBEsol and relaxed in r²SCAN, with rVV10 where that is named. The hybrids HSE06 and DD-RSH-CAM, in our DFT code, start mainly from those and from each other's, and r²SCAN's levels are set against HSE06's band edges, so the three aren't independent. Spin–orbit coupling is left out. Where an element has several sites, members may be on different ones. A value that isn't settled is left out, and the members' own records have further doubts. On 104 measured levels r²SCAN was 14% of the gap off on average, which passed our mark. It missed on 3d metals on a site and in Ge. On 105 measured levels HSE06 was 13% of the gap off on average, which passed our mark. It missed on 3d metals on a site, on interstitials and in Ge. On 98 measured levels DD-RSH-CAM was 16% of the gap off on average, which passed our mark. It missed on 3d metals on a site, on interstitials, in Ge, on single acceptors, on interstitial hydrogen and on 3d metals. The tests of the method as it's run here weren't blind: the calculation, and our rules for which values count, were refined after results on those cases had been seen, though nothing was fitted to them. In earlier blind tests against measurement, all three passed our mark on hydrogen and missed it on single donors, and r²SCAN passed it on 3d metals and missed it on single acceptors. A level in the gap is never negative, so the tally of signs says nothing here."], "members": [{"member": "BiSbTe3 (P2/m)", "r²SCAN+rVV10": 0.43, "HSE06": 0.53, "DD-RSH-CAM": 0.32}, {"member": "Bi2Se3 (R-3m)", "note": "None was found in each method."}, {"member": "Bi2Te3 (R-3m)", "r²SCAN+rVV10": 0.67, "HSE06": 0.75, "DD-RSH-CAM": 0.55}, {"member": "SrBi2Ta2O9 (Cmc2_1)", "note": "It is (+1/−1) in r²SCAN and DD-RSH-CAM. None was found in HSE06.", "r²SCAN": 3.76, "DD-RSH-CAM": 4.39}], "agreement": {"margin": 0.05, "all methods": {"on_each_member's_sign": {"agree": 3, "disagree": 0}, "on_each_pair's_order": {"agree": 1, "disagree": 0}}, "r²SCAN+rVV10 against DD-RSH-CAM": {"on_each_member's_sign": {"agree": 2, "disagree": 0}, "on_each_pair's_order": {"agree": 1, "disagree": 0}, "mean_difference": 0.115, "mean_absolute_difference_as_percent_of_the_mean_size": 26.4, "mean_absolute_difference_in_changes_between_members_as_percent_of_their_mean_size": 4.3}, "HSE06 against DD-RSH-CAM": {"on_each_member's_sign": {"agree": 2, "disagree": 0}, "on_each_pair's_order": {"agree": 1, "disagree": 0}, "mean_difference": 0.205, "mean_absolute_difference_as_percent_of_the_mean_size": 47.1, "mean_absolute_difference_in_changes_between_members_as_percent_of_their_mean_size": 4.3}}}, {"quantity": "formation energy from the elements at 0 K, with the Fermi level in mid-gap, in eV", "methods_and_checks": ["The guest comes from its element at 0 K, and any atom that it replaces returns to its own, so no compound limits their chemical potentials. The Fermi level is in the middle of HSE06's gap, and each method has its own lowest charge there. The elements have r²SCAN's structures and magnetic orders in each method, but for weak moments and moves worth under 0.05 eV, and any change that r²SCAN found in a larger supercell is added in each. Unless it's noted otherwise, the r²SCAN and rev-vdW-DF2 values are VASP's, shifted by our DFT code's difference from it on single points in r²SCAN. The HSE06 value comes from the same code and supercells as its levels, with no dispersion forces. The rev-vdW-DF2 value comes from single points in VASP on r²SCAN's structures and spins, at each charge within 0.5 eV of the lowest in r²SCAN. HSE06's and rev-vdW-DF2's formation energies haven't been checked against measurements."], "members": [{"member": "BiSbTe3 (P2/m)", "r²SCAN+rVV10": 4.65, "HSE06": 4.66, "rev-vdW-DF2": 4.5}, {"member": "Bi2Se3 (R-3m)", "r²SCAN+rVV10": 4.25, "HSE06": 3.98, "rev-vdW-DF2": 4.11}, {"member": "Bi2Te3 (R-3m)", "r²SCAN+rVV10": 4.8, "HSE06": 4.83, "rev-vdW-DF2": 4.69}, {"member": "SrBi2Ta2O9 (Cmc2_1)", "note": "The shift of VASP's values is 0.33 eV downwards.", "r²SCAN": 0.93, "HSE06": 0.29, "rev-vdW-DF2": 1.19}], "agreement": {"margin": 0.1, "all methods": {"on_each_member's_sign": {"agree": 4, "disagree": 0}, "on_each_pair's_order": {"agree": 6, "disagree": 0}}, "rev-vdW-DF2 against HSE06": {"on_each_member's_sign": {"agree": 4, "disagree": 0}, "on_each_pair's_order": {"agree": 6, "disagree": 0}, "mean_difference": 0.183, "mean_absolute_difference_as_percent_of_the_mean_size": 9.7, "mean_absolute_difference_in_changes_between_members_as_percent_of_their_mean_size": 24.1}, "r²SCAN+rVV10 against HSE06": {"on_each_member's_sign": {"agree": 3, "disagree": 0}, "on_each_pair's_order": {"agree": 3, "disagree": 0}, "mean_difference": 0.0767, "mean_absolute_difference_as_percent_of_the_mean_size": 2.3, "mean_absolute_difference_in_changes_between_members_as_percent_of_their_mean_size": 35.3}}}]}